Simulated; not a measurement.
{"formula": "C22H26Br2N2O2", "space_group": "P-1", "property": "relaxed structure and formation energy", "method": {"name": "r²SCAN+rVV10", "program": "dft", "known_error": "On molecular and organic crystals with hydrogen in our tests, none with a Hubbard U, it put 14 formation energies 0.1 eV per atom below their measured enthalpies, and made volumes 5% too small, on average. Its competing phases and elements may have used any of our builds. Put on one zero, their energies agreed within 0.13 meV per atom in nine of ten, but about one magnetic run in fifty ended in another state."}, "notes": ["The hull is built from a list of measured and predicted phases of these elements, in the same method. Most of those were relaxed by a learned potential and then loosely by DFT, which in a few left the potential's cell as it was.", "The formation energy leaves out zero-point energy, which matters with so much hydrogen.", "The cohesive energy is relative to free atoms, and not to free molecules.", "An organic compound can lie far above the hull and still keep, since its bonds change only over high barriers.", "The groups are judged by their atoms' distances, and leave out bonds to metals.", "A label such as C1 counts that element's sites, in the structure's order.", "The formation energy is relative to graphite, H₂ molecules, O₂ molecules, N₂ molecules and solid Br₂.", "Our list of phases has no other structure of this formula, so none was compared.", "In a crystal of molecules, the gap in r²SCAN+rVV10 was typically 35 to 45% narrower than by G₀W₀ in our tests."], "values": {"formation_energy_eV_per_atom": -0.13, "energy_above_hull_meV_per_atom": 205, "cohesive_energy_eV_per_atom": 4.73, "band_gap_eV": 2.85, "gap_is_direct": false, "least_direct_gap_eV": 2.92, "density_g_per_cm3": 1.69, "volume_Å3_per_atom": 9.3, "magnetic_order": "none", "covalent_groups_of_non_metals_per_formula_unit": {"C22H26Br2N2O2": 1}, "dimensions_of_bonding": 0, "is_polar": false, "nearest_neighbours_Å": {"H–O": 1.02, "C–H": 1.08, "C–N": 1.28, "C–O": 1.34, "C–C": 1.38, "C–Br": 1.91}, "neighbours": {"C1, C8 and C9": "1 H at 1.08 Å and 2 C at 1.38 to 1.40 Å (C–C–C 120°)", "C2": "3 C (1 at 1.40, 1 at 1.42 and 1 at 1.45 Å)", "C3": "1 H at 1.10 Å, 1 N at 1.28 Å and 1 C at 1.45 Å (N–C–C 121°)", "C4": "2 C at 1.38 and 1.39 Å (121° apart) and 1 Br at 1.91 Å", "C5": "1 O at 1.34 Å and 2 C at 1.40 and 1.42 Å", "C6": "2 H at 1.09 and 1.10 Å (108° apart), 1 N at 1.45 Å and 1 C at 1.53 Å (N–C–C 112°)", "C7, C10 and C11": "2 H at 1.10 Å (106 to 107° apart) and 2 C at 1.52 to 1.53 Å (C–C–C 112 to 114°)", "H1, H3, H4, H5, H6, H7, H8, H9, H10, H11, H12 and H13": "1 C at 1.08 to 1.10 Å", "H2": "1 O at 1.02 Å, facing 1 N at 1.59 Å (O–H···N 151°)", "O": "1 H at 1.02 Å and 1 C at 1.34 Å", "N": "2 C at 1.28 and 1.45 Å (118° apart)", "Br": "1 C at 1.91 Å"}, "lowest_mixture_of_other_formulas": [{"formula": "C", "share_of_atoms": 0.343}, {"formula": "CH4", "space_group": "I-43m", "share_of_atoms": 0.324, "formation_energy_eV_per_atom": -0.258, "structure_is_from": "the Materials Project"}, {"formula": "NH4Br", "space_group": "P-43m", "share_of_atoms": 0.222, "formation_energy_eV_per_atom": -0.6, "structure_is_from": "the Materials Project"}, {"formula": "H2O", "space_group": "R-3", "share_of_atoms": 0.111, "formation_energy_eV_per_atom": -1.067, "structure_is_from": "the Materials Project"}], "energy_above_that_mixture_meV_per_atom": 205}, "structure": {"cell": {"a": 7.958, "b": 8.223, "c": 9.282, "alpha": 66.04, "beta": 66.67, "gamma": 88.84}, "sites": [["C", "2i", 0.0194, 0.306, 0.4415], ["C", "2i", 0.0389, 0.1467, 0.5645], ["C", "2i", 0.1208, 0.9639, 0.2761], ["C", "2i", 0.1728, 0.4089, 0.2892], ["C", "2i", 0.2145, 0.0909, 0.5293], ["C", "2i", 0.2702, 0.2092, 1.0013], ["C", "2i", 0.302, 0.1443, 0.8614], ["C", "2i", 0.3466, 0.3569, 0.2556], ["C", "2i", 0.3671, 0.1972, 0.3738], ["C", "2i", 0.4173, 0.4424, 0.5852], ["C", "2i", 0.4638, 0.265, 0.6895], ["H", "2i", 0.1161, 0.6539, 0.5335], ["H", "2i", 0.1088, 0.8852, 0.7466], ["H", "2i", 0.175, 0.1395, 0.8426], ["H", "2i", 0.2563, 0.9225, 0.2608], ["H", "2i", 0.2527, 0.3509, 0.9542], ["H", "2i", 0.302, 0.4134, 0.558], ["H", "2i", 0.3288, 0.0054, 0.9091], ["H", "2i", 0.393, 0.1984, 0.0293], ["H", "2i", 0.3683, 0.52, 0.6618], ["H", "2i", 0.4202, 0.7051, 0.2843], ["H", "2i", 0.4665, 0.4398, 0.1369], ["H", "2i", 0.5015, 0.1545, 0.3488], ["H", "2i", 0.4863, 0.8083, 0.3911], ["O", "2i", 0.2359, 0.9372, 0.6423], ["N", "2i", 0.1048, 0.1061, 0.1585], ["Br", "2i", 0.1456, 0.6224, 0.1186]], "relaxed_in": "r²SCAN+rVV10", "before_relaxation": {"source": "a measured one from the Crystallography Open Database", "space_group": "P-1", "cell": {"a": 8.253, "b": 8.363, "c": 9.571, "alpha": 64.43, "beta": 65.84, "gamma": 87.4}, "sites": [["C", "2i", 0.0262, 0.3004, 0.4432], ["C", "2i", 0.0431, 0.1397, 0.5673], ["C", "2i", 0.1174, 0.968, 0.2747], ["C", "2i", 0.1777, 0.4018, 0.2932], ["C", "2i", 0.2133, 0.0854, 0.5325], ["C", "2i", 0.2663, 0.2103, 0.9979], ["C", "2i", 0.2982, 0.1468, 0.8636], ["C", "2i", 0.3464, 0.3486, 0.2605], ["C", "2i", 0.3617, 0.1908, 0.3798], ["C", "2i", 0.4197, 0.4434, 0.5857], ["C", "2i", 0.4597, 0.2637, 0.6924], ["H", "2i", 0.0876, 0.6611, 0.538], ["H", "2i", 0.139, 0.878, 0.738], ["H", "2i", 0.189, 0.15, 0.844], ["H", "2i", 0.2322, 0.9338, 0.2609], ["H", "2i", 0.256, 0.3395, 0.9505], ["H", "2i", 0.318, 0.4215, 0.5632], ["H", "2i", 0.3198, 0.0209, 0.9071], ["H", "2i", 0.3705, 0.196, 0.0261], ["H", "2i", 0.3817, 0.512, 0.653], ["H", "2i", 0.4401, 0.7141, 0.2834], ["H", "2i", 0.4488, 0.4208, 0.1573], ["H", "2i", 0.4757, 0.1523, 0.3581], ["H", "2i", 0.4998, 0.8037, 0.3761], ["O", "2i", 0.2341, 0.9294, 0.649], ["N", "2i", 0.1031, 0.1095, 0.1542], ["Br", "2i", 0.1529, 0.6179, 0.1225]]}}, "measured": ["Measured at 200 K: a = 8.253 Å, b = 8.363 Å, c = 9.571 Å, α = 64.43°, β = 65.84° and γ = 87.40° (Ha, Acta Crystallographica E, 2011; COD 2231631). The relaxed volume is 6.4% smaller. In the measured cell, the relaxed fractional coordinates put every atom but H within 0.09 Å of its measured place, and every H within 0.25 Å. A measured place of H is often rough, above all where it was found with X-rays, which hardly see H and put it too near the atom that it is bonded to."], "notes_on_the_results": {"notes": ["DFT reaches this structure both by itself and after a learned potential has taken the relaxation's first steps. No distortion of lower symmetry was looked for, except any that an order of spins or orbitals brings, so the crystal may be unstable against one.", "Its volume ends 6% smaller than in the measured structure from which it began. The calculation leaves out thermal and zero-point expansion.", "The strongest bonds, judged by their lengths, form separate C₂₂H₂₆O₂N₂Br₂ groups, and the shortest contact between those is H–H at 2.15 Å. Between atoms other than H it is C–C at 3.25 Å.", "No moments survive from a start with parallel spins.", "The band gap is indirect, from Γ to the zone-boundary point k = (0.5, 0.5, 0.5). The least direct gap lies at a point near k = (0.23, 0.35, 0.1). Here k is in the reciprocal axes of the conventional cell."]}, "run_times": {"relaxation_and_ground_state": ["The learned potential PET-MAD, first guess at the structure, which DFT may not use (54 atoms): 52 s on 4 vCPUs (AMD EPYC).", "r²SCAN+rVV10 single point, 2 runs (54 atoms, 3×3×3 k-mesh, spin-polarised): 14 s each on 16 vCPUs (AMD EPYC).", "r²SCAN+rVV10 relaxation, 4 runs (54 atoms): from 11 s (3×3×3 k-mesh, 2 steps) to 40 s (3×3×3 k-mesh, 14 steps) on 16 vCPUs (AMD EPYC), summing to 91 s.", "r²SCAN+rVV10 single point with band energies, 3 runs (54 atoms, 3×3×3 k-mesh): from 11 s (bands at 15 k-points) to 26 s (bands at 107 k-points) on 16 vCPUs (AMD EPYC), summing to 50 s.", "Together these used 49 vCPU-minutes."]}}